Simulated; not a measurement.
{"formula": "BaSr7", "space_group": "Fm-3m", "property": "magnetic moments under pressure", "method": {"name": "r²SCAN, from cells of slightly less and more volume with the shape and atoms relaxed, at 0 K", "program": "dft", "known_error": "In our tests of r²SCAN on three strongly magnetic metals, the net moment's fall with pressure was within 12% of the measured one in two of them, but three times too small in YFe₂, and in 29 crystals whose d ln m/d ln V was 1 or more, another meta-GGA found no magnetic order in half, and typically differed by a factor of two in the rest."}, "caution": "The crystal's structure or ground state is in some doubt; see the notes after the results.", "structure": {"cell": {"a": 12.33}, "sites": [["Ba", "4a", 0, 0, 0], ["Sr", "4b", 0.5, 0.5, 0.5], ["Sr", "24d", 0, 0.25, 0.25]], "relaxed_in": "r²SCAN", "starting_structure": "a calculated one from the Alexandria database"}, "values": {"log_moment_slope_with_log_volume": 0.17, "hydrostatic_bulk_modulus_GPa": 11.6}, "ground_state": {"method": "r²SCAN", "program": "dft", "energy_above_hull_meV_per_atom": 0, "magnetic_order": "antiferromagnetic"}, "notes_on_the_results": {"notes": ["With 2% less and more volume (steps of 0.02 in ln V), and the shape and atoms relaxed, in the same magnetic order, the pressure changes by +0.24 and −0.23 GPa, which is a bulk modulus of 11.6 GPa.", "The integral of the spin density's size, which is 0.68 μB per atom, changes by −0.40% when squeezed and by +0.28% when stretched, so d ln m/d ln V is 0.17.", "The remaining notes are on the crystal's structure and ground state.", "DFT often gives a metal weak moments that the real one lacks, so this one's may not be real.", "In its magnetic order, a distortion strains the crystal by up to 0.8%, which is averaged out in the structure that is given."]}, "run_times": {"this_property": ["r²SCAN relaxation in a fixed cell, 5 runs (16 atoms, 108 k-points, spin-polarised, 1 step): 31 to 38 s each on 16 vCPUs (AMD EPYC), summing to 2.8 min."]}}